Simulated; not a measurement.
{"formula": "Y2CS", "space_group": "R-3m", "property": "relaxed structure and formation energy", "method": {"name": "r²SCAN", "program": "dft", "known_error": "On compounds other than oxides and halides in our tests, it missed measured formation enthalpies by 0.06 eV per atom and volumes by 1.6% on average. Its competing phases and elements may have used one too. Put on one zero, their energies agreed within 0.13 meV per atom in nine of ten, but about one magnetic run in fifty ended in another state."}, "notes": ["A learned potential took the relaxation's first steps, and DFT finished it. No distortion of lower symmetry was looked for, except any that an order of spins or orbitals brings, so the crystal may be unstable against one.", "The hull is built from a list of measured and predicted phases of these elements, in the same method. Most of those were relaxed by a learned potential and then loosely by DFT, which in a few left the potential's cell as it was.", "In our tests the cohesive energies of 22 transition metals missed by 0.4 eV per atom on average, and a compound carries its elements' errors in proportion.", "The formation energy is relative to hcp Y (ferromagnetic in r²SCAN, unlike the real metal; the moments lower that metal by about 40 meV per Y atom), graphite and orthorhombic S₈.", "Our list of phases has no other structure of this formula, so none was compared."], "caution": "Some of these results are doubtful; see the notes after them.", "structure": {"cell": {"a": 3.72, "c": 19.074}, "sites": [["Y", "6c", 0, 0, 0.263], ["C", "3a", 0, 0, 0], ["S", "3b", 0, 0, 0.5]], "relaxed_in": "r²SCAN", "before_relaxation": {"source": "a calculated one from the Alexandria database", "space_group": "R-3m", "cell": {"a": 3.726, "c": 19.097}, "sites": [["Y", "6c", 0, 0, 0.2627], ["C", "3a", 0, 0, 0], ["S", "3b", 0, 0, 0.5]]}}, "values": {"formation_energy_eV_per_atom": -1.54, "energy_above_hull_meV_per_atom": 0, "cohesive_energy_eV_per_atom": 6.24, "band_gap_eV": 0.12, "gap_is_direct": false, "least_direct_gap_eV": 0.36, "density_g_per_cm3": 4.83, "volume_Å3_per_atom": 19.05, "magnetic_order": "none", "dimensions_of_bonding": 3, "is_polar": false, "nearest_neighbours_Å": {"Y–C": 2.53, "Y–S": 2.83}, "neighbours": {"Y": "3 C at 2.53 Å, 3 S at 2.83 Å and 3 Y at 3.44 Å [YC₃S₃ octahedron, angles 82 to 95°]", "C": "6 Y at 2.53 Å", "S": "6 Y at 2.83 Å"}, "lowest_mixture_of_other_formulas": [{"formula": "Y3CS2", "space_group": "C2/m", "share_of_atoms": 0.625, "formation_energy_eV_per_atom": -1.829, "structure_is_by_analogy": true}, {"formula": "Y6C3S2", "space_group": "C2/m", "share_of_atoms": 0.229, "formation_energy_eV_per_atom": -1.234, "structure_is_from": "Alexandria"}, {"formula": "Y3C4", "space_group": "P4/mnc", "share_of_atoms": 0.146, "formation_energy_eV_per_atom": -0.475, "structure_is_from": "the Materials Project"}], "energy_above_that_mixture_meV_per_atom": -44}, "notes_on_the_results": {"notes": ["With a gap as narrow as this crystal's, r²SCAN can put the wrong valley lowest, as it does in Ge.", "Through its 3 C and 3 S, Y shares edges with 12 Y, and corners with 6 Y (Y–C/S–Y 180°).", "The relaxed crystal is itself among the listed phases, one from Alexandria.", "No moments survive from a start with parallel spins.", "The band gap is indirect, from Γ to the zone-boundary point k = (0, 0.5, 1). The least direct gap lies at the zone-boundary point k = (0, 0.5, 1). Here k is in the reciprocal axes of the conventional cell.", "In r²SCAN, a gap as narrow as this crystal's is often half the real one, or less."]}, "run_times": {"relaxation_and_ground_state": ["The learned potential PET-MAD, first guess at the structure, which DFT may not use (4 atoms): 9 s on 4 vCPUs (Intel Xeon).", "r²SCAN single point, 5 runs (4 atoms): from 2 s (196 k-points, light settings) to 4 s (512 k-points) on 4 vCPUs, summing to 16 s.", "r²SCAN relaxation (4 atoms, 256 k-points, 5 steps): 11 s on 4 vCPUs (Intel Xeon Platinum 8259CL).", "r²SCAN single point with band energies, 2 runs (4 atoms, 338 k-points): 4 s (bands at 8 k-points) and 10 s (bands at 154 k-points) on 4 vCPUs (Intel Xeon).", "Together these used 3.3 vCPU-minutes."]}}